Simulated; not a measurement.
{"property": "capture of carriers at a defect's level", "host": "wurtzite AlN", "formula": "AlN", "space_group": "P6_3mc", "defect": "Ca on a site of Al next to Li on a site of Al", "symbol": "Ca_Al–Li_Al", "level": "(0/-1)", "method": "Every value is calculated by DFT, and not measured, in our plane-wave PAW DFT code. Each is under its method's name: the screened hybrid HSE06; DD-r²SCAN, which is r²SCAN with a share of 1/ε∞ = 0.236 of unscreened exact exchange; the middle-range hybrid HISS; or plain r²SCAN, whose gap is too narrow. The cell has 160 sites, on r²SCAN's lattice, with one mean-value k-point and smooth cutoffs centred on 480 eV (HSE06 and HISS) and 510 eV (DD-r²SCAN and r²SCAN). Each charge's start came from a search of many sites, shapes and spins in r²SCAN and HSE06, on an earlier build. HSE06 relaxed those starts. To find two states that a downhill path joins, one charge's structure is then given the other charge and relaxed. Each method relaxed both states at those spins, and followed each along the line through the minima, with closed shells kept unpolarised. Lower electronic states were searched for at both minima's structures, and not at the other points. The points take a looser SCF tolerance than the default, which moved a test's energy by under 0.2 meV. Where the carrier leaves its orbital on the defect, the difference of the two curves is extended as a straight line. Levels have Kumagai and Oba's correction (Phys. Rev. B 89, 195205), and count from that method's own band edges. The ions beyond the cell are added, as a second vibration that a point charge displaces, to the relaxation energies, Huang–Rhys factors, light, barriers and cross-sections. Cross-sections follow Alkauskas, Yan and Van de Walle (Phys. Rev. B 90, 075202), on each method's anharmonic curves. All take HSE06's electron–phonon coupling with the bands within 26 meV of the edge, uncorrected for the cell's charge, and a point charge's Sommerfeld factor at HSE06's harmonic mean mass. That analysis is by our own code. There is no spin–orbit coupling, dispersion term, vibrational entropy or narrowing of the gap by vibrations.", "lab_check": {"result": "This kind missed most of the marks that were set before it was compared with measurements. Only its levels passed. The figures are HSE06's, mostly for Si, Ge and GaN, and no gate oxide or silicon nitride was checked.", "levels": "Passed in HSE06 and DD-r²SCAN, and missed in the other two. 55 of 57 were found, and missed by 0.13 eV on average (10% of the gap), and by up to 0.67. DD-r²SCAN's missed by 0.13, HISS's by 0.18 and r²SCAN's by 0.28. Differences within a host missed by 0.14 eV, which is 90% of their mean size, though those over 0.2 eV had the right sign in 93% of pairs. The only three in oxides (Ga₂O₃ and ZnO) were all about 0.4 eV too shallow (34 to 71% of their depth). HSE06's gaps of GaN and AlN are 8% too narrow, and the other hybrids' 5 to 16% too wide. Oxides' gaps may be further off.", "relaxation_energies": "Missed. 20 were too large by 0.17 eV on average (53% of the measured mean), as an offset and not a factor, and the other hybrids' were larger still. In GaN about 0.07 eV of that comes from how the measured ones are defined. Changes within a host were good to 28%, and those over 0.1 eV had the right sign in 96% of pairs. Ten phonon energies were 37% too low, largely as they leave out the ions beyond the cell.", "light": "Missed. All 16 energies were too low, by 0.45 eV on average (17%; DD-r²SCAN's missed by 12% and HISS's by 11%) and by up to 1.3 in ZnO, though changes over 0.2 eV within a host all had the right sign. Ten widths in GaN were within 11% on average, but their order was unreliable.", "cross_sections": "Missed badly. 30 of 44 got a value. The 16 that release under three times their relaxation energy were off by a median factor of 10, and by up to 10⁵. The other 14 were off by a median factor of about 6,000, and by up to 10¹⁰ or more, nearly all too low, as were all 7 at attractive centres.", "barriers": "Missed. The cross-sections' own had a value for only 11, which missed by 0.02 eV on average, or as much as their size. Of the 16 classical barriers on the curves, 8 were under 0.1 eV, and the rest were 0.12 to 2.3 eV. So a high barrier or a small cross-section here doesn't show that the real capture is slow."}, "known_error": "A random sample, of 69 levels of 25 defects, was repeated in HSE06 in a cell about twice as large, at one k-point. In gaps over 2 eV the levels moved by 0.3% of the gap on average, the relaxation energies by 1.5% of their mean and the barriers by 5% of theirs. In narrower gaps those were 1.3%, 7% and 27%, the last mostly in a few cases. Cross-sections typically moved under twofold, but at worst by over 10⁵ (in Ge). By the later, fuller set of those repeats, about one in nine distances between the minima, and one in seven Huang–Rhys factors, moved by 10% or more. Searching 26 crossings in all coordinates changed their barriers by about 20% of their mean, and lowered 5 by over 0.1 eV. In a small cell, VASP's HSE06 repeated 172 sums of the two relaxation energies to 0.3% of their mean in the wider gaps, and to 0.5% in the narrower. In one more it ended in another electronic state, and was 55% higher. A barrier that rests on an extended curve is rough. Searching 61 defects again, with three times the random moves, found a lower state at 7 of their 183 stable charges (4%).", "definitions": "Q is the mass-weighted distance along the straight line from the higher charge's minimum (x = 0) to the lower's (x = 1). A charge's relaxation energy is its energy at the other's structure above its own minimum. Its phonon energy is from the cell's curvature along Q about that minimum, and its Huang–Rhys factor counts the phonons in its relaxation. A barrier on the curves is the least classical energy at which the two states meet, with the carrier at its band's edge. Tunnelling or a crossing off the line can make a real activation energy far lower, and a repulsive centre's field adds to it. Marcus's is (released − λ)²/4λ, for the mean relaxation energy λ, where the two are within twofold. A capture is inverted if it releases more than the final charge's relaxation energy. Light's energies are vertical ones, between the level and that band's edge. They're given where they lie in the gap and both charges keep the carrier on the defect, and don't show that it glows. A width is at half height, for a Gaussian. It takes one vibration along the line for all those in the cell, and so is narrower than they would give wherever soft and stiff ones both take part. A cross-section is for direct capture by many phonons alone, into one final structure, and is the coefficient over √(3kT/m), with the density-of-states mass. It leaves out capture through excited or hydrogen-like states, other vibrations, Auger capture and light, so a real one can be far larger. The carrier is taken to be in its band, though many oxides trap holes by themselves. A host's atom between the sites, with an empty site beside it, has sometimes just swung aside by about 1 Å, with its bonds whole. A small v is a vacancy.", "notes_with_values_in_HSE06_unless_they_name_another_method": ["Some of these results are doubtful; see the notes after them."], "band_gap_eV": {"HSE06": 5.59, "DD-r²SCAN": 6.65, "HISS": 6.62, "r²SCAN": 4.91}, "level_above_valence_band_eV": {"HSE06": 3.63, "DD-r²SCAN": 4.1, "HISS": 4.16, "r²SCAN": 3.04}, "distance_between_the_minima_u½Å": {"HSE06": 2.06, "DD-r²SCAN": 2.06, "HISS": 2.05, "r²SCAN": 2.06}, "longest_move_of_an_atom_Å": {"HSE06": 0.23, "DD-r²SCAN": 0.23, "HISS": 0.24, "r²SCAN": 0.23}, "part_of_each_relaxation_energy_from_ions_beyond_the_cell_eV": 0.2, "states": [{"charge": 0, "net_spin_μB": 1, "structure_in_HSE06": "One Ca lies 0.40 Å from a 4-fold site of Al, with 5 N at 2.21 to 2.89 Å. One Li lies 0.39 Å from a 4-fold site of Al, with 4 N at 1.87 to 2.04 Å. Those two atoms are 2.95 Å apart. Of the host's other atoms, these have drawn together: N–N from 3.11 to 1.39 Å. Of the host's other atoms, these have drawn apart: Al–N from 1.89 to 3.14 Å.", "relaxation_energy_eV": {"HSE06": 1.17, "DD-r²SCAN": 1.24, "HISS": 1.28, "r²SCAN": 1.15}, "phonon_energy_meV": {"HSE06": 43, "DD-r²SCAN": 45, "HISS": 46, "r²SCAN": 43}, "Huang_Rhys_factor": {"HSE06": 24.0, "DD-r²SCAN": 25.0, "HISS": 25.0, "r²SCAN": 24.0}}, {"charge": -1, "net_spin_μB": 2, "structure_in_HSE06": "One N lies between the sites, with 1 N at 1.37 Å, 1 Li at 1.89 Å and 2 Al at 1.96 Å. One Ca lies 0.35 Å from a 4-fold site of Al, with 5 N at 2.21 to 2.91 Å. One Li lies 0.38 Å from a 4-fold site of Al, with 4 N at 1.88 to 2.13 Å. A 4-fold site of N is empty, 1.15 Å from the N, 4.44 Å from the Ca and 1.99 Å from the Li.", "relaxation_energy_eV": {"HSE06": 1.19, "DD-r²SCAN": 1.26, "HISS": 1.3, "r²SCAN": 1.14}, "phonon_energy_meV": {"HSE06": 46, "DD-r²SCAN": 47, "HISS": 48, "r²SCAN": 45}, "Huang_Rhys_factor": {"HSE06": 23.0, "DD-r²SCAN": 24.0, "HISS": 24.0, "r²SCAN": 23.0}}], "electron_capture": {"reaction": "Ca_Al–Li_Al(0) + e⁻ → Ca_Al–Li_Al(-1)", "centre": "neutral", "energy_released_eV": {"HSE06": 1.96, "DD-r²SCAN": 2.54, "HISS": 2.45, "r²SCAN": 1.86}, "barrier_rests_on_an_extended_curve_in": "DD-r²SCAN and HISS", "Marcus's_barrier_eV": {"HSE06": 0.13, "DD-r²SCAN": 0.34, "HISS": 0.26, "r²SCAN": 0.11}, "emitted_light_eV": {"HSE06": 0.77, "DD-r²SCAN": 1.29, "HISS": 1.16, "r²SCAN": 0.72}, "its_width_at_0_K_eV": {"HSE06": 0.58, "DD-r²SCAN": 0.61, "HISS": 0.62, "r²SCAN": 0.57}, "absorbed_light_that_frees_the_carrier_eV": {"HSE06": 3.13, "DD-r²SCAN": 3.78, "HISS": 3.73, "r²SCAN": 3.02}, "doubts_on_the_cross_section": "With the coupling at Ca_Al–Li_Al(0) instead, HSE06 gives 7.3e-17 cm².", "direct_multiphonon_cross_section_at_300_K_cm²": {"HSE06": 1.5e-15, "DD-r²SCAN": 1.5e-17, "HISS": 7.3e-17, "r²SCAN": 2e-15}, "its_range_among_the_hybrids_in_decades": 2.0, "in_HSE06": {"coupling_eV_per_u½Å": 0.087, "coupling_taken_at": "Ca_Al–Li_Al(-1)", "Sommerfeld_factor_at_300_K": 1.0, "coefficient_at_300_K_cm³_per_s": 3.2e-08, "cross_section_cm²": {"150 K": 1.3e-15, "450 K": 2.1e-15}, "its_activation_energy_near_300_K_eV": 0.02}}, "hole_capture": {"reaction": "Ca_Al–Li_Al(-1) + h⁺ → Ca_Al–Li_Al(0)", "centre": "attractive", "energy_released_eV": {"HSE06": 3.63, "DD-r²SCAN": 4.1, "HISS": 4.16, "r²SCAN": 3.04}, "barrier_rests_on_an_extended_curve_in": "HSE06, DD-r²SCAN, HISS and r²SCAN", "Marcus's_barrier_eV": {"HSE06": 1.28, "DD-r²SCAN": 1.63, "HISS": 1.61, "r²SCAN": 0.78}, "emitted_light_eV": {"HSE06": 2.46, "DD-r²SCAN": 2.86, "HISS": 2.89, "r²SCAN": 1.89}, "its_width_at_0_K_eV": {"HSE06": 0.59, "DD-r²SCAN": 0.61, "HISS": 0.63, "r²SCAN": 0.58}, "absorbed_light_that_frees_the_carrier_eV": {"HSE06": 4.82, "DD-r²SCAN": 5.36, "HISS": 5.46, "r²SCAN": 4.19}, "doubts_on_the_cross_section": "In HSE06 the capture releases over three times its relaxation energy, where one vibration gives far too little, and other routes usually take over. An attractive centre often captures much faster through its hydrogen-like states.", "direct_multiphonon_cross_section_at_300_K_cm²": {"HSE06": "under 1e-24", "DD-r²SCAN": "under 1e-24", "HISS": "under 1e-24", "r²SCAN": 4.7e-22}, "in_HSE06": {"coupling_eV_per_u½Å": 0.0067, "coupling_taken_at": "Ca_Al–Li_Al(0)", "Sommerfeld_factor_at_300_K": 16.0}}, "agreement_between_methods": {"the_level_lies": {"in the gap's upper half": "HSE06, DD-r²SCAN, HISS and r²SCAN"}, "the_lower_barrier_on_the_curves_is": {"the electron's": "HSE06, DD-r²SCAN, HISS and r²SCAN"}, "the_electron's_capture_is": {"inverted": "HSE06, DD-r²SCAN, HISS and r²SCAN"}, "the_hole's_capture_is": {"inverted": "HSE06, DD-r²SCAN, HISS and r²SCAN"}, "range_of_λ_among_the_hybrids_as_percent_of_its_mean": 9}, "atoms_in_HSE06": {"orbital_that_takes_the_carrier": "By Löwdin's projections at x = 0.5 and one k-point, which can make like atoms differ, it has 40% on Al2 (mostly p), 8% on N3 (mostly s), 8% on Al4 (mostly p), 5% on Al3 (mostly p) and 5% on N10 (mostly p), and 6% on the half of the atoms that is furthest from the defect.", "bonds_and_near_distances_that_change_most_Å_from_0_to_-1": ["N4–Ca1 2.478 → 2.360", "N4–Li1 2.036 → 2.134", "Al2–N8 1.806 → 1.879", "Al2–N9 1.819 → 1.887", "N3–Li1 1.958 → 1.894", "N4–Al1 2.011 → 1.950"], "columns": "atom | place at x = 0, in Å from the defect's middle | move to x = 1, in Å | moments at x = 0 and 1, in μB | Bader charges likewise", "nearest_atoms": ["Ca1 | -0.90 1.16 -0.16 | -0.01 0.04 0.00 | 0.02 0.03 | 1.46 1.46", "Li1 | 0.90 -1.16 0.16 | -0.01 -0.01 0.00 | 0.03 0.05 | 0.85 0.86", "N2 | 0.57 -1.15 2.02 | 0.00 -0.01 0.01 | 0.01 0.01 | -2.45 -2.45", "N3 | -0.16 -2.42 -0.91 | -0.12 0.19 0.01 | 0.37 0.49 | -1.27 -1.27", "N4 | -0.84 -1.21 -0.90 | -0.12 0.17 -0.02 | 0.37 0.35 | -1.26 -1.33", "N5 | 0.76 2.52 -0.69 | 0.01 0.01 -0.01 | 0.00 0.00 | -2.39 -2.39", "N6 | -2.65 2.48 -0.67 | -0.02 0.01 -0.01 | 0.00 0.00 | -2.40 -2.40", "N7 | -0.99 1.50 2.07 | 0.00 0.00 0.01 | 0.00 0.00 | -2.40 -2.40", "Al1 | -0.93 -0.40 -2.74 | -0.02 0.03 -0.01 | 0.02 0.02 | 2.46 2.47", "Al2 | 2.38 -3.98 0.07 | -0.21 0.04 -0.08 | 0.02 0.33 | 2.42 1.89", "Al3 | 0.51 -2.88 -2.69 | 0.02 0.01 0.12 | 0.02 0.10 | 2.47 2.45", "Al4 | -1.16 -3.84 -0.03 | 0.10 0.04 -0.01 | 0.02 0.12 | 2.47 2.43", "N8 | 3.67 -2.93 -0.64 | -0.01 -0.03 0.01 | 0.00 0.03 | -2.49 -2.50", "N9 | 2.11 -3.84 1.86 | 0.02 -0.02 0.01 | 0.00 0.04 | -2.48 -2.50", "N10 | 2.10 -5.63 -0.64 | 0.04 -0.07 0.01 | 0.00 0.06 | -2.48 -2.50"]}, "curves_in_HSE06": {"columns": "x | Q in u½Å | the cell's energy in eV above its own minimum, of Ca_Al–Li_Al(0) | of Ca_Al–Li_Al(-1). Brackets mark a point that the curve leaves out, as one charge's electrons are changing their state there or before it, and a dash one that wasn't obtained.", "points": ["-1.70 | -3.51 | 2.590 | –", "-1.24 | -2.55 | 1.391 | –", "-0.80 | -1.65 | 0.594 | (2.602)", "-0.38 | -0.78 | 0.137 | 1.765", "0.00 | 0.00 | 0.000 | 0.985", "0.25 | 0.51 | 0.060 | 0.570", "0.50 | 1.03 | 0.242 | 0.259", "0.75 | 1.54 | 0.547 | 0.066", "1.00 | 2.06 | 0.975 | 0.000", "1.37 | 2.81 | 1.814 | 0.146", "2.13 | 4.38 | (4.186) | 1.399", "2.53 | 5.22 | – | 2.594"]}, "host_crystal": {"primitive_cell_Å": ["3.1071 0.0000 0.0000", "-1.5536 2.6908 0.0000", "0.0000 0.0000 4.9789"], "supercell_matrix": [[-4, 0, 0], [1, -2, 2], [2, 5, 0]], "nearest_image_Å": 12.4, "means_over_directions_in_r²SCAN": {"optical_permittivity": 4.24, "static_permittivity": 8.23, "mean_longitudinal_optical_phonon_meV": 113}, "masses_of_one_band_and_valley_in_HSE06": {"electron": {"density_of_states": 0.3, "harmonic_mean": 0.3}, "hole": {"density_of_states": 1.6, "harmonic_mean": 0.64}}}, "notes_on_the_results": {"notes_with_values_in_HSE06_unless_they_name_another_method": ["This Ca_Al–Li_Al(-1) lies 1.96 eV above the lowest that was found at that charge, and so is metastable. The level between the two charges' lowest states is at 1.68 eV from the valence band's edge.", "Ca_Al–Li_Al(-1) is never the lowest charge (a negative U), by at least 0.03 eV: 0 and -2 are equal at 1.65 eV from the valence band's edge.", "At its own structure Ca_Al–Li_Al(-1) has a lower electronic state than the one whose values are given: by 0.52 eV in r²SCAN (net spin 0 μB).", "At the other charge's structure Ca_Al–Li_Al(-1) has a lower electronic state than the one whose values are given: by 1.75 eV in HSE06 (net spin 0 μB), 1.82 eV in HISS (net spin 0 μB) and 1.76 eV in r²SCAN (net spin 0 μB)."]}, "run_times": ["HSE06 relaxation and search for lower electronic states in our DFT code, 4 runs (160 atoms): 26 to 47 s each on one H100.", "HSE06 in our DFT code: both charges' relaxations, the points of both curves, and the searches for lower electronic states (160 atoms): 150 s on one H100.", "HSE06 relaxation of the perfect supercell, and band edges in the primitive cell, in our DFT code (160 atoms): 16 s on one H200.", "HSE06 electron–phonon couplings with the band edges in our DFT code (160 atoms): 100 s on one H100.", "DD-r²SCAN in our DFT code: both charges' relaxations, the points of both curves, and the searches for lower electronic states (160 atoms): 291 s on one H100.", "DD-r²SCAN relaxation of the perfect supercell, and band edges in the primitive cell, in our DFT code (160 atoms): 17 s on one H200.", "HISS in our DFT code: both charges' relaxations, the points of both curves, and the searches for lower electronic states (160 atoms): 238 s on one H100.", "HISS relaxation of the perfect supercell, and band edges in the primitive cell, in our DFT code (160 atoms): 34 s on one H200.", "r²SCAN in our DFT code: both charges' relaxations, the points of both curves, and the searches for lower electronic states (160 atoms): 700 s on 32 vCPUs (AMD EPYC 9755).", "r²SCAN relaxation of the perfect supercell, and band edges in the primitive cell, in our DFT code (160 atoms): 12 s on one H200."]}